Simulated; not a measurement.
{"formula": "YSc3(BO3)4", "space_group": "R32", "property": "refractive index and optical absorption", "method": {"name": "r²SCAN by independent particles, moved to HSE06's gap, without excitons, local fields, phonons or spin–orbit coupling", "program": "dft", "known_error": "In our tests on 54 crystals with direct gaps over 1.2 eV, it missed the refractive index measured below the gap by 3% on average, while Abbe numbers were about a quarter too high, and absorption near the edge was often only half the measured."}, "notes": ["The onsets share the error of HSE06's gap. In our tests on 19 crystals other than halides to which it gave over 6 eV, HSE06 missed the measured gap, mostly an edge of absorption, by 0.65 eV on average, and was usually too narrow.", "Coordinates of k are in the reciprocal axes of the conventional cell.", "The remaining notes are on the crystal's structure and ground state.", "The gap in r²SCAN is typically 20 to 30% too narrow, by our tests."], "values": {"refractive_index_at_long_wavelengths": 1.78, "electronic_permittivity": 3.18, "refractive_index_at_589_nm": 1.81, "refractive_index_at_589_nm_by_polarisation": {"across c": 1.82, "along c": 1.77}, "birefringence_at_long_wavelengths": 0.057, "birefringence_at_589_nm": 0.06, "abbe_number": 55, "onset_of_direct_absorption_at_1_per_μm_eV": 6.82, "onset_above_band_gap_eV": 0.24, "onset_of_direct_absorption_at_10_per_μm_eV": 7.16, "direct_absorption_at_589_nm_per_μm": 0, "efficiency_of_an_ideal_solar_cell_0.5_μm_thick_by_direct_absorption_percent": 0.0}, "structure": {"cell": {"a": 9.745, "c": 7.873}, "sites": [["Y", "3a", 0, 0, 0], ["Sc", "9d", 0.5451, 0, 0], ["B", "3b", 0, 0, 0.5], ["B", "9e", 0.4544, 0, 0.5], ["O", "9e", 0.5948, 0, 0.5], ["O", "9e", 0.8593, 0, 0.5], ["O", "18f", 0.0166, 0.2054, 0.1755]], "relaxed_in": "r²SCAN", "starting_structure": "a calculated one from the Alexandria database"}, "ground_state": {"method": "r²SCAN", "program": "dft", "energy_above_hull_meV_per_atom": 18, "magnetic_order": "none"}, "notes_on_the_results": {"notes": ["Every transition is moved up by 1.45 eV, which makes the least direct gap 6.77 eV, as in HSE06. The band gap in HSE06 is 6.57 eV, and without phonons nothing is absorbed between the two.", "The transition across r²SCAN's least direct gap, at a point near k = (0.27, 0.2, 0.03), is weak: its Kane energy 2|p|²/m is 0.01 eV, as a mean over polarisations. The first transition at that point whose mean Kane energy is 1 eV or more lies 1.78 eV higher.", "Some polarisation reaches 1 per μm at 6.80 eV, and at 6.92 eV all of them do, a spread of 0.11 eV. By axis, it is first reached at 6.80 eV across c and 6.92 eV along c.", "Up to 14 eV, the mean ε₂, smoothed by 0.1 eV, has peaks of 3.9 at 8.3 eV, 4.5 at 9.9 eV and 4.6 at 11.1 eV."]}, "run_times": {"this_property": ["HSE06 single point with band energies (20 atoms, 3×3×3 k-mesh, bands at 5 k-points): 25 s on 16 vCPUs (AMD EPYC).", "r²SCAN single point with independent-particle optics (20 atoms, 100 k-points, 136 bands, k·p interpolation between the k-points): 56 s on 4 vCPUs (AMD EPYC).", "r²SCAN single point with independent-particle optics (20 atoms, 100 k-points, 1 k-point for the optics, 55 empty bands): 25 s on 4 vCPUs (AMD EPYC).", "Together these used 12 vCPU-minutes."]}}